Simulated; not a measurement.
{"formula": "C13H13O5PW", "space_group": "P-1", "property": "electric field gradients and quadrupole couplings", "method": {"name": "r²SCAN+rVV10", "program": "dft", "known_error": "In our tests on 74 crystals, 83 quadrupole couplings of various elements lay typically 10% from the measured ones, and within 25% four times in five, though small ones can be far off."}, "notes": ["The gradients are for atoms at rest. Vzz is the tensor's principal value of largest size. A coupling is the size of eQVzz/h, for the isotope's tabulated quadrupole moment Q (Stone, IAEA, INDC(NDS)-0833, 2021). A site's number counts its element's sites in the structure's order.", "Spin–orbit coupling is left out, which can move the gradients at and beside W. In our tests it moved some heavy elements' by next to nothing, and Bi's in Bi₂Se₃ by over half.", "We haven't compared a gradient at W with measurement, so the known error doesn't cover it.", "Our tests had no ²H. Where water or a CH₃, NH₃ or NH₄ group turns, a measured coupling is an average, and can be far smaller.", "The remaining notes are on the crystal's structure and ground state.", "In a crystal of molecules, the gap in r²SCAN+rVV10 was typically 35 to 45% narrower than by G₀W₀ in our tests."], "caution": "Some of these results are doubtful; see the notes after them.", "values": {"sites": {"W": {"Vzz_1e21_V_per_m2": 14.6, "asymmetry": 0.21}, "H1": {"Vzz_1e21_V_per_m2": 2.78, "asymmetry": 0.01, "isotope": "2H", "quadrupole_coupling_size_MHz": 0.192, "highest_NQR_line_MHz": 0.145}, "H2": {"Vzz_1e21_V_per_m2": 2.8, "asymmetry": 0.01, "isotope": "2H", "quadrupole_coupling_size_MHz": 0.194, "highest_NQR_line_MHz": 0.145}, "H3": {"Vzz_1e21_V_per_m2": 2.83, "asymmetry": 0.02, "isotope": "2H", "quadrupole_coupling_size_MHz": 0.195, "highest_NQR_line_MHz": 0.147}, "H4": {"Vzz_1e21_V_per_m2": 2.84, "asymmetry": 0.01, "isotope": "2H", "quadrupole_coupling_size_MHz": 0.196, "highest_NQR_line_MHz": 0.147}, "H5": {"Vzz_1e21_V_per_m2": 2.78, "asymmetry": 0.01, "isotope": "2H", "quadrupole_coupling_size_MHz": 0.192, "highest_NQR_line_MHz": 0.144}, "H6": {"Vzz_1e21_V_per_m2": 2.82, "asymmetry": 0.01, "isotope": "2H", "quadrupole_coupling_size_MHz": 0.195, "highest_NQR_line_MHz": 0.147}, "H7": {"Vzz_1e21_V_per_m2": 2.83, "asymmetry": 0.02, "isotope": "2H", "quadrupole_coupling_size_MHz": 0.195, "highest_NQR_line_MHz": 0.147}, "H8": {"Vzz_1e21_V_per_m2": 2.86, "asymmetry": 0.06, "isotope": "2H", "quadrupole_coupling_size_MHz": 0.197, "highest_NQR_line_MHz": 0.151}, "H9": {"Vzz_1e21_V_per_m2": 2.79, "asymmetry": 0.01, "isotope": "2H", "quadrupole_coupling_size_MHz": 0.193, "highest_NQR_line_MHz": 0.145}, "H10": {"Vzz_1e21_V_per_m2": 2.81, "asymmetry": 0.01, "isotope": "2H", "quadrupole_coupling_size_MHz": 0.194, "highest_NQR_line_MHz": 0.146}, "H11": {"Vzz_1e21_V_per_m2": 2.78, "asymmetry": 0.01, "isotope": "2H", "quadrupole_coupling_size_MHz": 0.192, "highest_NQR_line_MHz": 0.145}, "H12": {"Vzz_1e21_V_per_m2": 2.87, "asymmetry": 0.06, "isotope": "2H", "quadrupole_coupling_size_MHz": 0.199, "highest_NQR_line_MHz": 0.152}, "H13": {"Vzz_1e21_V_per_m2": 2.82, "asymmetry": 0.02, "isotope": "2H", "quadrupole_coupling_size_MHz": 0.195, "highest_NQR_line_MHz": 0.147}, "C1": {"Vzz_1e21_V_per_m2": -6.72, "asymmetry": 0.04}, "C2": {"Vzz_1e21_V_per_m2": -6.25, "asymmetry": 0.01}, "C3": {"Vzz_1e21_V_per_m2": -6.79, "asymmetry": 0.05}, "C4": {"Vzz_1e21_V_per_m2": -0.83, "asymmetry": 0.88}, "C5": {"Vzz_1e21_V_per_m2": -0.65, "asymmetry": 0.98}, "C6": {"Vzz_1e21_V_per_m2": 0.98, "asymmetry": 0.27}, "C7": {"Vzz_1e21_V_per_m2": -0.74, "asymmetry": 0.94}, "C8": {"Vzz_1e21_V_per_m2": -6.79, "asymmetry": 0.03}, "C9": {"Vzz_1e21_V_per_m2": 1.38, "asymmetry": 0.64}, "C10": {"Vzz_1e21_V_per_m2": -0.59, "asymmetry": 0.88}, "C11": {"Vzz_1e21_V_per_m2": 1.4, "asymmetry": 0.43}, "C12": {"Vzz_1e21_V_per_m2": -6.83, "asymmetry": 0.04}, "C13": {"Vzz_1e21_V_per_m2": -0.8, "asymmetry": 0.89}, "P": {"Vzz_1e21_V_per_m2": 6.01, "asymmetry": 0.54}, "O1": {"Vzz_1e21_V_per_m2": -0.12, "asymmetry": 0.35, "Vzz_axis": "at 17° to its shortest bond (to C)", "isotope": "17O", "quadrupole_coupling_size_MHz": 0.074, "highest_NQR_line_MHz": 0.022}, "O2": {"Vzz_1e21_V_per_m2": -1.76, "asymmetry": 0.45, "Vzz_axis": "towards a neighbouring C", "isotope": "17O", "quadrupole_coupling_size_MHz": 1.09, "highest_NQR_line_MHz": 0.315}, "O3": {"Vzz_1e21_V_per_m2": -1.63, "asymmetry": 0.39, "Vzz_axis": "towards a neighbouring C", "isotope": "17O", "quadrupole_coupling_size_MHz": 1.01, "highest_NQR_line_MHz": 0.295}, "O4": {"Vzz_1e21_V_per_m2": -1.54, "asymmetry": 0.26, "Vzz_axis": "towards a neighbouring C", "isotope": "17O", "quadrupole_coupling_size_MHz": 0.956, "highest_NQR_line_MHz": 0.283}, "O5": {"Vzz_1e21_V_per_m2": -1.78, "asymmetry": 0.41, "Vzz_axis": "towards a neighbouring C", "isotope": "17O", "quadrupole_coupling_size_MHz": 1.1, "highest_NQR_line_MHz": 0.32}}}, "structure": {"cell": {"a": 6.489, "b": 8.662, "c": 13.147, "alpha": 71.82, "beta": 85.48, "gamma": 79.98}, "sites": [["W", "2i", 0.1973, 0.4833, 0.3149], ["H", "2i", 0.0039, 0.8583, 0.9349], ["H", "2i", 0.0757, 0.0324, 0.8355], ["H", "2i", 0.1031, 0.0435, 0.4023], ["H", "2i", 0.123, 0.7487, 0.7833], ["H", "2i", 0.2796, 0.8556, 0.042], ["H", "2i", 0.3072, 0.0487, 0.482], ["H", "2i", 0.2975, 0.6012, 0.9718], ["H", "2i", 0.32, 1.0068, 0.6827], ["H", "2i", 0.3553, 0.0291, 0.9438], ["H", "2i", 0.348, 0.9169, 0.3997], ["H", "2i", 0.3725, 0.259, 0.0209], ["H", "2i", 0.3722, -0.0023, 0.1986], ["H", "2i", 0.4816, 0.5763, 0.8692], ["C", "2i", 0.06, 0.6217, 0.6233], ["C", "2i", 0.0617, 0.6865, 0.3475], ["C", "2i", 0.0614, 0.5542, 0.1692], ["C", "2i", 0.1348, 0.9086, 0.8861], ["C", "2i", 0.2355, 0.7951, 0.8191], ["C", "2i", 0.272, 0.0365, 0.4052], ["C", "2i", 0.3176, 0.9064, 0.9567], ["C", "2i", 0.3276, 0.395, 0.4618], ["C", "2i", 0.3857, 0.8919, 0.7399], ["C", "2i", 0.3823, 0.6663, 0.9011], ["C", "2i", 0.4326, 0.1107, 0.1899], ["C", "2i", 0.449, 0.5985, 0.2527], ["C", "2i", 0.4987, 0.2088, 0.0777], ["P", "2i", 0.3587, 0.2045, 0.2972], ["O", "2i", 0.0161, 0.197, 0.6305], ["O", "2i", 0.0222, 0.4097, 0.9106], ["O", "2i", 0.2073, 0.6792, 0.5894], ["O", "2i", 0.3983, 0.3417, 0.5453], ["O", "2i", 0.4152, 0.3297, 0.7815]], "relaxed_in": "r²SCAN+rVV10", "starting_structure": "a measured one from the Crystallography Open Database"}, "ground_state": {"method": "r²SCAN+rVV10", "program": "dft", "energy_above_hull_meV_per_atom": 324, "magnetic_order": "none"}, "notes_on_the_results": {"notes": ["By Löwdin's projections, O2's p orbital along the axis of Vzz holds 1.57 electrons, and the two across it 1.48 each on average; O3's p orbital along the axis of Vzz holds 1.57 electrons, and the two across it 1.49 each on average; O5's p orbital along the axis of Vzz holds 1.58 electrons, and the two across it 1.49 each on average. These counts move charge from anions to cations, so they compare only between sites with like neighbours, and to about 0.03 electron. In our tests an imbalance of under 0.2 electron followed the gradient poorly.", "Where the asymmetry is near 1, Vzz's sign and axis say little."]}, "run_times": {"this_property": ["r²SCAN+rVV10 single point with electric field gradients (66 atoms, 72 k-points): 44 s on 16 vCPUs (Intel Xeon).", "r²SCAN+rVV10 single point (66 atoms, 72 k-points): 40 s on 16 vCPUs (AMD EPYC).", "Together these used 22 vCPU-minutes."]}}